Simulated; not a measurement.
{"formula": "CsAgCl2", "space_group": "P4/nmm", "property": "orbital make-up of the electronic states", "method": {"name": "r²SCAN+rVV10, with Löwdin's projections of the states", "program": "our DFT code", "known_error": "In our tests on 61 crystals, our DFT code and VASP agreed within 0.05 eV on a centre and 1 point on a share nine times in ten, but another choice of orbitals often changes a share by 10 to 60% of itself, and typically moves a centre by 0.1 eV, or by 0.3 for an early metal's d and 0.7 for a metal's p."}, "notes": ["Our DFT code projects the states on free atoms' orbitals, made orthogonal by Löwdin's method, and our own script averages over energy, so counts and shares are approximate.", "A shell's centre is the mean energy of the middle 80% of its filled states, over all its element's atoms, and its marks are the means around their 10% and 90% points. Its count includes its share of the bonds, so a formally empty shell has one too.", "Energies are from the valence-band top, and states are counted down to −12 eV, or −17 for Cs 5p and Cl 3p. A shell may have gaps between its marks, so its centre is a mean and needn't be a level. Weight in a distant band can pull a mark far out, and the centre too.", "The shares of the highest filled and the lowest empty state are means over any states that are degenerate with them. Those within 0.3 eV can differ, since a flatter band nearby can outweigh that state.", "The empty d shell of Cs isn't projected on, so the other atoms' shares take in part of that weight.", "These states are calculated without spin–orbit coupling, which would split Cs 5p.", "The remaining notes are on the crystal's structure and ground state.", "r²SCAN+rVV10 puts Cu's and Ag's filled d levels too high, so such a compound's gap is typically 1 to 2 eV too narrow, and can close."], "caution": "Some of these results are doubtful; see the notes after them.", "values": {"filled_shells": {"Cs 5p": {"electrons_per_atom": 6.0, "centre_eV": -7.35, "lower_mark_eV": -7.5, "upper_mark_eV": -7.1}, "Ag 4d": {"electrons_per_atom": 9.9, "centre_eV": -2.1, "lower_mark_eV": -3.7, "upper_mark_eV": -0.7}, "Cl 3p": {"electrons_per_atom": 5.7, "centre_eV": -2.46, "lower_mark_eV": -4.2, "upper_mark_eV": -0.7}}, "shares_within_0.3_eV_of_the_valence_band_top_percent": {"Cl 3p": 53, "Ag 4d": 46, "the rest": 1}, "shares_within_0.3_eV_of_the_conduction_band_bottom_percent": {"Cl 3p": 6, "the rest": 94}, "shares_of_the_highest_filled_state_percent": {"Cl 3p": 57, "Ag 4d": 43}, "shares_of_the_lowest_empty_state_percent": {"Cl 3p": 3, "the rest": 97}}, "structure": {"origin_choice": 2, "cell": {"a": 5.001, "c": 9.742}, "sites": [["Cs", "2c", 0.25, 0.25, 0.2917], ["Ag", "2c", 0.25, 0.25, 0.8976], ["Cl", "2a", 0.75, 0.25, 0], ["Cl", "2c", 0.25, 0.25, 0.6408]], "relaxed_in": "r²SCAN+rVV10", "starting_structure": "a calculated one from the Materials Project"}, "ground_state": {"method": "r²SCAN+rVV10", "program": "our DFT code", "energy_above_hull_meV_per_atom": 0, "magnetic_order": "none"}, "notes_on_the_results": {"notes": ["The highest energy at which Cs 5p holds most of the states is −7.24 eV, and the next band begins 2.45 eV above that.", "The rest of the states lies in shells that aren't named, such as most elements' outer s, or in no orbital, as between the atoms. At the conduction-band bottom it is so large that the named shells are a poor description. Most metals' empty p shells aren't projected on, so their neighbours' counts and shares take in part of that weight."]}, "run_times": {"this_property": ["Our DFT code, r²SCAN+rVV10 single point with density of states (8 atoms, 75 k-points, 726-point k-mesh for the density of states): 9 s on 16 vCPUs (AMD EPYC)."]}}